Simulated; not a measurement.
{"formula": "MnTa2Se4", "space_group": "C2/m", "property": "lattice thermal conductivity", "of": {"temperature_K": 300}, "method": {"name": "the phonons' Boltzmann equation with three-phonon, four-phonon and isotope scattering but none by electrons or spins, and wave-like tunnelling between branches, on forces from r²SCAN", "program": "The DFT code, phono3py 4.13 and FourPhonon 1.3, with our own scripts for the force constants", "known_error": "In our test on six metals, against the lattice's part in published calculations that have the electrons' scattering, three came within 15% and three were about 2 to 4 times too high, and four carbides and nitrides that we checked for their high values were 4 to 9 times too high."}, "notes": ["The crystal is taken as perfectly ordered, and any mixing of its elements on one kind of site, as in a solid solution, would usually lower the conductivity, and greatly if their masses differ widely.", "The conductivity is a mean over directions, for the perfect lattice as it is at 0 K, whether or not that survives to this temperature.", "The force constants were fitted to the forces in 100 randomly displaced supercells, without the long-range forces of Born charges, which need a gap.", "In r²SCAN the crystal has no gap, or one of under 0.1 eV. Heat that electrons carry, which is most of a good metal's, is left out, and so is their scattering of phonons. In our test, InAs, InSb and black phosphorus, whose calculated gaps are under 0.1 eV, came within 13% of their measured conductivities. Cu, TiC and θ-TaN came within 15% of the lattice's part in published calculations that have that scattering, but W was 4 times as high. Al was about 2 to 3.5 times as high as published even without it. TiN, HfN, TaC and NbC, which were checked for their high values, were 4 to 9 times as high as published lattice parts.", "The strongest bonds set the cubic forces' share, which says little of a loosely held atom.", "The carriers' medians are weighted by the heat that each mode carries, and that of the free path needn't be the product of the other two. These medians follow whichever modes still carry the heat, so more scattering can raise them.", "The carriers' speed along a direction is only its part that way, and the figures that name no direction are of the mean.", "Branches are counted from the lowest at each wavevector.", "The phonons' mesh has 1,710 wavevectors, and a listed mode's share of the heat is that of all its equivalent wavevectors together. The modes nearest Γ also stand for the longer waves that the mesh misses, so their shares, and those of the lowest frequencies, depend on the mesh.", "Tunnelling between branches is in the conductivity, and is left out of the shares of the heat and of the medians.", "An element's sites are numbered in the order in which the structure lists them.", "The heat capacity and the diffusivity too are the vibrations' alone.", "The supercells' electrons are smeared by 0.2 eV, which weakens any anomaly that comes from the Fermi surface.", "Wavevectors q are in the reciprocal axes of the conventional cell.", "The values leave out spin–orbit coupling.", "The remaining notes are on the crystal's structure and ground state.", "A non-collinear magnetic order, of which none was calculated, may be lower.", "Without a U, r²SCAN can turn an insulating sulfide or selenide with moments into a metal, as r²SCAN did GaV₄S₈ in our tests, though most such metals had no gap in HSE06 either.", "r²SCAN can give a metal moments that are too large, or that the real one lacks, and can choose the wrong order."], "caution": "Some of these results are doubtful; see the notes after them.", "values": {"conductivity_W_per_m_K": 3.2, "conductivity_by_axis_W_per_m_K": {"a": 2.0, "b": 4.3, "c": 3.4}, "principal_conductivities_W_per_m_K": [1.9, 3.4, 4.3], "isotopically_pure_conductivity_W_per_m_K": 3.2, "conductivity_in_100_nm_grains_W_per_m_K": 2.4, "conductivity_by_axis_within_one_100_nm_grain_W_per_m_K": {"a": 1.4, "b": 3.3, "c": 2.4}, "frequency_below_which_heat_is_carried_in_100_nm_grains_cm-1": {"50%": 61, "90%": 155}, "percent_of_heat_by_the_lowest_three_branches_in_100_nm_grains": 74, "lattice_thermal_diffusivity_mm2_per_s": 1.7, "isochoric_heat_capacity_MJ_per_m3_K": 1.94, "heat_carriers": {"median_free_path_nm": 21, "median_speed_km_per_s": 2.1, "median_lifetime_ps": 10, "percent_of_heat_capacity_that_carries_half_the_heat": 1.6}, "heat_carriers_along_the_best_direction": {"median_speed_km_per_s": 1.5, "median_lifetime_ps": 8.2, "percent_of_heat_capacity_that_carries_half_the_heat": 1.8}, "heat_carriers_along_the_worst_direction": {"median_speed_km_per_s": 1.2, "median_lifetime_ps": 12, "percent_of_heat_capacity_that_carries_half_the_heat": 0.63}, "frequency_below_which_heat_is_carried_cm-1": {"50%": 51, "90%": 130}, "percent_of_heat_by_frequency_cm-1": {"0 to 20": 10, "20 to 40": 29, "40 to 60": 22, "60 to 80": 16, "80 to 100": 9, "100 to 120": 4, "120 to 140": 2, "140 to 160": 2, "160 to 180": 2, "over 180": 5}, "percent_of_heat_by_branch": {"1": 23, "2": 28, "3": 30, "4": 2, "5": 3, "6": 2, "7 to 21": 12}, "modes_that_carry_the_most_heat": [{"branch": 3, "at": "q = (0, 1/19, 0)", "equivalent_wavevectors": 2, "frequency_cm-1": 22, "speed_km_per_s": 4.2, "lifetime_ps": 100, "percent_of_heat": 3.4}, {"branch": 1, "at": "q = (1/5, 1/19, 0)", "equivalent_wavevectors": 4, "frequency_cm-1": 15, "speed_km_per_s": 2.1, "lifetime_ps": 120, "percent_of_heat": 1.7}, {"branch": 3, "at": "q = (0, 0, 1/9)", "equivalent_wavevectors": 2, "frequency_cm-1": 28, "speed_km_per_s": 4.3, "lifetime_ps": 41, "percent_of_heat": 1.7}, {"branch": 3, "at": "q = (0, 1/19, 1/9)", "equivalent_wavevectors": 4, "frequency_cm-1": 36, "speed_km_per_s": 4.2, "lifetime_ps": 26, "percent_of_heat": 1.6}, {"branch": 3, "at": "q = (1/5, 1/19, −1/9)", "equivalent_wavevectors": 4, "frequency_cm-1": 33, "speed_km_per_s": 4.0, "lifetime_ps": 27, "percent_of_heat": 1.6}, {"branch": 3, "at": "q = (1/5, 0, −1/9)", "equivalent_wavevectors": 2, "frequency_cm-1": 27, "speed_km_per_s": 4.1, "lifetime_ps": 36, "percent_of_heat": 1.3}, {"branch": 3, "at": "q = (1/5, 0, 0)", "equivalent_wavevectors": 2, "frequency_cm-1": 18, "speed_km_per_s": 3.5, "lifetime_ps": 58, "percent_of_heat": 1.3}, {"branch": 2, "at": "q = (0, 1/19, 0)", "equivalent_wavevectors": 2, "frequency_cm-1": 14, "speed_km_per_s": 2.7, "lifetime_ps": 87, "percent_of_heat": 1.2}], "heat_capacity_weighted_anharmonic_linewidth_percent_of_frequency": 1.6, "cubic_forces_at_classical_thermal_displacements_percent_of_harmonic": 16, "four_phonon_percent_of_heat_carrying_phonons_scattering": 7, "tunnelling_percent_of_conductivity": 4}, "structure": {"cell": {"a": 14.242, "b": 3.485, "c": 6.315, "beta": 115.18}, "sites": [["Mn", "2a", 0, 0, 0], ["Ta", "4i", 0.2534, 0, 0.3175], ["Se", "4i", 0.1053, 0, 0.4536], ["Se", "4i", 0.3572, 0, 0.0203]], "relaxed_in": "r²SCAN", "starting_structure": "a calculated one from the Alexandria database"}, "ground_state": {"method": "r²SCAN", "program": "dft", "energy_above_hull_meV_per_atom": 23, "magnetic_order": "antiferromagnetic"}, "notes_on_the_results": {"notes": ["The direction of the lowest principal value lies 9° from the normal to b and c.", "The forces are those of the antiferromagnetic state that was calculated, at 0 K. Its spins then have less symmetry than the crystal, so the fit averages the force constants over their domains, and misses the harmonic forces by 1.2%. Heat that the spins carry is left out, and so is their scattering of phonons. That scattering would lower the lattice's part, above all where the spins are disordered.", "The conductivity would be 8% higher without four-phonon scattering, and unchanged in the relaxation-time approximation.", "Our own correction for the longest sound waves, which phono3py's mesh samples poorly, gives 9% of the conductivity.", "The grains' walls are taken to scatter every phonon. The conductivity in grains includes 0.12 W/(m K) of tunnelling, which was calculated again with the walls' scattering added to the modes' widths. The values by axis within one grain include tunnelling.", "Tunnelling isn't calculated again for the mean values without four-phonon scattering and with one isotope of each element, but is held at 0.12 W/(m K).", "By the fitted force constants, the lowest optical mode at Γ is 88 cm⁻¹, moving the atoms mostly along b, with 86% of its kinetic energy on Mn; and the lowest mode of the waves that double the cell, at the zone-boundary point q = (1, 0, 0), is 32 cm⁻¹, moving the atoms mostly along b, with 59% of its kinetic energy on Ta and 41% on Se (24% on Se1 and 17% on Se2). Under 40 cm⁻¹ the fit can be off by tens of cm⁻¹, and can hide a weak instability. A mode can be low because its atoms are heavy, so these shares needn't show which atom is held most loosely.", "A separate calculation of its harmonic spectrum, by frozen waves, found no imaginary mode at its own wavevectors."]}, "run_times": {"this_property": ["Drawing of randomly displaced supercells: 2 s on 4 vCPUs (AMD EPYC).", "r²SCAN single point, 104 runs (spin-polarised): from 47 s (42 atoms, 18 k-points) to 4.7 min (70 atoms, 36 k-points) on 16 vCPUs (AMD EPYC), summing to 4.0 h.", "phono3py and FourPhonon, phonon Boltzmann transport with three-phonon scattering and randomly sampled four-phonon processes, after a fit of force constants to given forces (7 atoms, 1,710 three-phonon q-points): 7.2 min on 16 vCPUs (AMD EPYC).", "Together these used 66 vCPU-hours."]}}